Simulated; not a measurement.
{"formula": "C8H11BO4", "space_group": "P-1", "property": "band gap", "method": {"name": "HSE06, without phonons or spin–orbit coupling, but for the values that name the coupling", "program": "dft", "known_error": "In our tests on crystals of molecules or rare-gas atoms, HSE06's gap was 2 to 4.6 eV narrower than our G₀W₀'s and 3.8 narrower than one measured band gap, though 0.3 above one edge of absorption."}, "notes": ["HSE06's band edges were sought on its k-mesh, at points where the ground state's bands lie at or near their edges, and where its own levels pointed to a narrower gap. So a place that symmetry doesn't fix is usually taken from those bands, and is only rough.", "Coordinates of k are in the reciprocal axes of the conventional cell."], "values": {"band_gap_eV": 4.52, "gap_type": "direct", "valence_top_at": "near k = (−0.06, 0.22, 0.37)", "conduction_bottom_at": "near k = (−0.06, 0.22, 0.37)", "least_direct_gap_eV": 4.52, "band_gap_with_spin_orbit_eV": 4.52}, "structure": {"cell": {"a": 6.865, "b": 7.718, "c": 7.879, "alpha": 95.98, "beta": 93.64, "gamma": 95.6}, "sites": [["C", "2i", 0.0113, 0.3324, 0.3313], ["C", "2i", 0.0618, 0.6266, 0.8271], ["C", "2i", 0.1181, 0.772, 0.5796], ["C", "2i", 0.1767, 0.9071, 0.3255], ["C", "2i", 0.2504, 0.6825, 0.8988], ["C", "2i", 0.3076, 0.8309, 0.6469], ["C", "2i", 0.3599, 0.2055, 0.9845], ["C", "2i", 0.3736, 0.7856, 0.8064], ["H", "2i", 0.0368, 0.4538, 0.1042], ["H", "2i", 0.0933, 0.9222, 0.207], ["H", "2i", 0.2261, 0.0361, 0.3928], ["H", "2i", 0.2097, 0.2967, 0.6089], ["H", "2i", 0.2091, 0.1446, 0.967], ["H", "2i", 0.3015, 0.8345, 0.2974], ["H", "2i", 0.2985, 0.6463, 0.0226], ["H", "2i", 0.3616, 0.3478, 0.9963], ["H", "2i", 0.4091, 0.9082, 0.5784], ["H", "2i", 0.4403, 0.16, 0.8761], ["H", "2i", 0.4657, 0.5492, 0.3539], ["B", "2i", 0.2255, 0.4032, 0.3975], ["O", "2i", 0.0464, 0.8102, 0.4238], ["O", "2i", 0.3089, 0.3605, 0.5502], ["O", "2i", 0.3335, 0.5075, 0.302], ["O", "2i", 0.4398, 0.1503, 0.1391]], "relaxed_in": "r²SCAN+rVV10", "starting_structure": "a measured one from the Crystallography Open Database"}, "ground_state": {"method": "r²SCAN+rVV10", "program": "dft", "energy_above_hull_meV_per_atom": 208, "band_gap_eV": 3.74, "magnetic_order": "none"}, "notes_on_the_results": {"notes": ["Spin–orbit coupling doesn't change the gap in r²SCAN on this structure, and so is taken not to change HSE06's.", "The remaining notes are on the crystal's structure and ground state.", "Its volume ends 6% smaller than in the measured structure from which it began. The calculation leaves out thermal and zero-point expansion."]}, "run_times": {"this_property": ["HSE06 single point with band energies (48 atoms, 18 k-points, bands at 9 k-points): 41 s on 16 vCPUs (Intel Xeon).", "r²SCAN single point, 2 runs (48 atoms): 7 s (24 k-points) and 16 s (112 k-points) on 16 vCPUs.", "r²SCAN single point with band energies, 3 runs (48 atoms, 24 k-points): from 9 s (bands at 15 k-points) to 45 s (bands at 105 k-points) on 16 vCPUs (Intel Xeon), summing to 69 s.", "r²SCAN+SOC single point with band energies (48 atoms, 24 k-points, with a search for the band edges over many further k-points): 23 s on 16 vCPUs (Intel Xeon).", "Together these used 42 vCPU-minutes.", "Of these, the runs added for a study of the band edges with spin–orbit coupling (methods run: r²SCAN, r²SCAN+SOC) used 31 vCPU-minutes.", "A calculation may also rest on runs that weren't added for it."]}}